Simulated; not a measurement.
{"formula": "Cs2B12H12", "space_group": "Fm-3", "property": "lattice thermal conductivity", "of": {"temperature_K": 300}, "method": {"name": "the phonons' Boltzmann equation with three-phonon, four-phonon and isotope scattering, and wave-like tunnelling between branches, on forces from r²SCAN", "program": "The DFT code, and phono3py 4.13, with our own scripts for the force constants, the four-phonon rates and the isotopes' scattering", "known_error": "In our test of r²SCAN near 300 K on 44 crystals that are bonded in three dimensions, it lay typically 13% above single crystals' measured values and 50% above polycrystals', and one in ten was off by a factor of 2. None of those was a metal or a magnet, or held hydrogen. Our first tests had four-phonon rates from the quartic constants alone. With this record's method, on r²SCAN's or r²SCAN+rVV10's forces from the DFT code, 68 crystals' conductivities near 300 K lay a median of 12% above their measured values, and missed them by a factor of 1.3 on average. Most of those have no molecular ion."}, "notes": ["The conductivity is a mean over directions, for the perfect lattice as it is at 0 K, whether or not that survives to this temperature.", "The force constants were fitted to the forces in 46 randomly displaced supercells, with Born charges found by perturbation theory with r²SCAN.", "The strongest bonds set the cubic forces' share, which says little of a loosely held atom.", "The carriers' medians are weighted by the heat that each mode carries, and that of the free path needn't be the product of the other two. These medians follow whichever modes still carry the heat, so more scattering can raise them.", "Branches are counted from the lowest at each wavevector.", "The phonons' mesh has 343 wavevectors, and a listed mode's share of the heat is that of all its equivalent wavevectors together. The modes nearest Γ also stand for the longer waves that the mesh misses, so their shares, and those of the lowest frequencies, depend on the mesh. The four-phonon rates are sampled at random, so the lifetime and share of a mode that is scattered mostly that way can be far off.", "Tunnelling between branches is in the conductivity, and is left out of the shares of the heat and of the medians.", "The grains' walls are taken to scatter every phonon.", "Hydrogen's zero-point motion is large, and its effect on the force constants is left out. In our test, r²SCAN gave LiH 1.5 times its measured conductivity, and NaH 3 times a pressed pellet's.", "Wavevectors q are in the reciprocal axes of the conventional cell.", "The remaining notes are on the crystal's structure and ground state.", "The gap in r²SCAN is typically 20 to 30% too narrow, by our tests."], "structure": {"cell": {"a": 11.272}, "sites": [["Cs", "8c", 0.25, 0.25, 0.25], ["B", "48h", 0, 0.0787, 0.1275], ["H", "48h", 0, 0.1338, 0.2184]], "relaxed_in": "r²SCAN", "starting_structure": "a measured one from the Crystallography Open Database"}, "values": {"conductivity_W_per_m_K": 1.2, "isotopically_pure_conductivity_W_per_m_K": 1.2, "conductivity_in_100_nm_grains_W_per_m_K": 0.81, "frequency_below_which_heat_is_carried_in_100_nm_grains_cm-1": {"50%": 26, "90%": 51}, "percent_of_heat_by_the_lowest_three_branches_in_100_nm_grains": 92, "lattice_thermal_diffusivity_mm2_per_s": 1.0, "isochoric_heat_capacity_MJ_per_m3_K": 1.16, "heat_carriers": {"median_free_path_nm": 35, "median_speed_km_per_s": 1.7, "median_lifetime_ps": 20, "percent_of_heat_capacity_that_carries_half_the_heat": 0.88}, "frequency_below_which_heat_is_carried_cm-1": {"50%": 23, "90%": 47}, "percent_of_heat_by_frequency_cm-1": {"0 to 20": 25, "20 to 30": 38, "30 to 40": 12, "40 to 50": 17, "50 to 60": 7, "over 60": 2}, "percent_of_heat_by_branch": {"1": 31, "2": 29, "3": 34, "4": 1, "5": 1, "6": 3, "7 to 78": 1}, "modes_that_carry_the_most_heat": [{"branch": 3, "at": "q = (1/7, 1/7, 1/7)", "equivalent_wavevectors": 8, "frequency_cm-1": 23, "speed_km_per_s": 3.1, "lifetime_ps": 25, "percent_of_heat": 10.8}, {"branch": 3, "at": "q = (3/7, 1/7, 1/7)", "equivalent_wavevectors": 24, "frequency_cm-1": 41, "speed_km_per_s": 2.6, "lifetime_ps": 12, "percent_of_heat": 7.5}, {"branch": 1, "at": "q = (1/7, 1/7, 1/7)", "equivalent_wavevectors": 8, "frequency_cm-1": 11, "speed_km_per_s": 1.5, "lifetime_ps": 67, "percent_of_heat": 6.8}, {"branch": 2, "at": "q = (1/7, 1/7, 1/7)", "equivalent_wavevectors": 8, "frequency_cm-1": 11, "speed_km_per_s": 1.5, "lifetime_ps": 67, "percent_of_heat": 6.8}, {"branch": 1, "at": "q = (3/7, 1/7, 1/7)", "equivalent_wavevectors": 24, "frequency_cm-1": 23, "speed_km_per_s": 1.8, "lifetime_ps": 20, "percent_of_heat": 6.0}, {"branch": 3, "at": "q = (2/7, 0, 0)", "equivalent_wavevectors": 6, "frequency_cm-1": 25, "speed_km_per_s": 2.9, "lifetime_ps": 22, "percent_of_heat": 5.6}, {"branch": 2, "at": "q = (3/7, 1/7, 1/7)", "equivalent_wavevectors": 24, "frequency_cm-1": 24, "speed_km_per_s": 1.8, "lifetime_ps": 18, "percent_of_heat": 5.4}, {"branch": 2, "at": "q = (2/7, 2/7, 0)", "equivalent_wavevectors": 12, "frequency_cm-1": 22, "speed_km_per_s": 1.9, "lifetime_ps": 22, "percent_of_heat": 4.5}], "heat_capacity_weighted_anharmonic_linewidth_percent_of_frequency": 2.2, "cubic_forces_at_classical_thermal_displacements_percent_of_harmonic": 16, "four_phonon_percent_of_heat_carrying_phonons_scattering": 19, "tunnelling_percent_of_conductivity": 5}, "ground_state": {"method": "r²SCAN", "program": "dft", "energy_above_hull_meV_per_atom": 0, "magnetic_order": "none"}, "notes_on_the_results": {"notes": ["The isotopes' scattering is by Tamura's formula, with each atom's density of modes from our own sum over 12,820 wavevectors, in place of phono3py's widths.", "The four-phonon rates are our own sum of the golden rule. Beside the quartic constants, their amplitude has the cubic ones in second order, which cancel much of the quartic term where stiff bonds swing.", "Resonances, which the three-phonon rates already count, are subtracted from the four-phonon ones, and a rate that then falls below zero is set to zero.", "The tunnelling is calculated without the isotopes' widths, since Tamura's formula overstates those in this crystal's very narrow bands.", "The conductivity may not be converged, since in the relaxation-time approximation it changes by 15% between a coarser mesh of phonons and this one.", "The conductivity would be 26% higher without four-phonon scattering, and 2% lower in the relaxation-time approximation.", "Our own correction for the longest sound waves, which phono3py's mesh samples poorly, gives 19% of the conductivity.", "Tunnelling isn't calculated again for the mean values without four-phonon scattering, with one isotope of each element and in grains, but is held at 0.06 W/(m K).", "By the fitted force constants, the lowest optical mode at Γ is 57 cm⁻¹, with 100% of its kinetic energy on Cs; and the lowest mode of the waves that double the cell, at L, is 32 cm⁻¹, moving the atoms mostly across the wavevector, with 70% of its kinetic energy on Cs and 28% on B. Under 40 cm⁻¹ the fit can be off by tens of cm⁻¹, and can hide a weak instability.", "A separate calculation of its harmonic spectrum, by frozen waves, found no imaginary mode at its own wavevectors."]}, "run_times": {"this_property": ["Drawing of randomly displaced supercells: 2 s on 4 vCPUs (AMD EPYC).", "r²SCAN single point, 50 runs: from 6 s (78 atoms, 4 k-points) to 31 s (104 atoms, 2×2×2 k-mesh) on 16 vCPUs, summing to 11 min.", "r²SCAN DFPT permittivity and Born charges with their ground state (26 atoms, 3×3×3 k-mesh, further k-points of its own for the field's response): 10 s on 16 vCPUs (AMD EPYC).", "phono3py and our own script, phonon Boltzmann transport with three-phonon scattering and randomly sampled four-phonon processes, after a fit of force constants to given forces (26 atoms, 343 three-phonon q-points): 22 min on 16 vCPUs (AMD EPYC).", "Together these used 8.7 vCPU-hours."]}}